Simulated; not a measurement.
{"formula": "Ti2AlN", "space_group": "P6_3/mmc", "property": "vacancy", "of": {"defect": "Ti vacancy", "charge": 0}, "method": {"name": "r²SCAN supercell, relaxed in a fixed cell", "program": "dft", "known_error": "In 25 pure metals the vacancy's energy was 0.3 eV from the measured one on average and up to 1.1 eV off; no alloy or metallic compound was checked, and of magnetic compounds only two oxides, whose O vacancies were 0.3 and 0.9 eV too high."}, "notes": ["It is in a supercell of 96 atoms that repeats every 10.3 Å.", "In the compound the chemical potential of Ti is at most its element's, and wherever it is lower, the vacancy costs less by as much."], "structure": {"cell": {"a": 2.977, "c": 13.607}, "sites": [["Ti", "4f", "1/3", "2/3", 0.5857], ["Al", "2c", "1/3", "2/3", 0.25], ["N", "2a", 0, 0, 0]], "relaxed_in": "r²SCAN", "starting_structure": "a calculated one from the Materials Project"}, "values": {"formation_energy_with_its_atom_put_in_its_element_eV": 3.63, "the_same_with_no_atom_moved_eV": 4.05, "element_as": "ω-Ti (space group P6/mmm, lower in r²SCAN than its usual form)", "change_of_net_moment_muB": 0.0}, "ground_state": {"method": "r²SCAN", "program": "dft", "energy_above_hull_meV_per_atom": 0, "magnetic_order": "none"}, "notes_on_the_results": {"notes": ["Relaxing moves the nearest atoms: 3 N by 0.07 Å outwards on average.", "A learned potential (PET-OMat) gave DFT its first guess, and found no other low minimum by pushing the atoms around this vacancy."]}, "run_times": {"this_property": ["The learned potential PET-OMat, relaxations of a supercell with a vacancy (95 atoms, 1 defect position): 33 s on 16 vCPUs (AMD EPYC).", "r²SCAN relaxation in a fixed cell, 2 runs (18 k-points, 4 steps): 3.6 min (95 atoms) and 4.5 min (96 atoms) on 16 vCPUs (AMD EPYC).", "r²SCAN single point, 4 runs (95 atoms): from 61 s (18 k-points) to 4.8 min (180 k-points) on 16 vCPUs (AMD EPYC), summing to 12 min.", "r²SCAN single point, 2 runs (8 atoms): 5 s (216 k-points) and 13 s (2,160 k-points) on 4 vCPUs (AMD EPYC).", "Together these used 5.4 vCPU-hours.", "Its runs, timed or not, include those on the perfect crystal, but not any shared ones behind its element's energy."]}}